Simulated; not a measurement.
{"formula": "Cu3TaTe3S", "space_group": "R3m", "property": "dielectric response", "method": {"name": "r²SCAN perturbation theory for the field, and r²SCAN+rVV10 finite displacements for the vibrations, at 0 K", "program": "dft", "known_error": "In our tests against measurements, in r²SCAN, electronic permittivities over 5, in transition metals' compounds, were typically 16% too high (12 crystals), and static ones under 20 in those compounds were 13% off (10, mostly measured at room temperature)."}, "notes": ["In our tests on crystals that have gaps under 1.5 eV and no Pb or Bi, the electronic permittivity was up to 40% off.", "Our six compounds of Cu had electronic permittivities 15 to 38% too high.", "The indices and the reflectance, at normal incidence, hold well below the gap and above the vibrations, and the polarisability is by Clausius and Mossotti's relation. A single permittivity is a mean over directions, and the single index and the reflectance follow from the mean electronic permittivity. The principal indices are listed lowest first, and the birefringence is their spread.", "Tensors have x along a and y in the plane of a and b, and a Born tensor is that of the atom at its site's listed position, with a row for each direction of the field.", "The listed frequencies are harmonic, at Γ and transverse, with each degenerate set given once. Stability away from Γ wasn't calculated.", "The static permittivity is for a cell that keeps its shape, so it leaves out any part from a piezoelectric strain.", "The values leave out spin–orbit coupling.", "The remaining notes are on the crystal's structure and ground state.", "r²SCAN+rVV10 puts Cu's and Ag's filled d levels too high, so such a compound's gap is typically 0.6 to 1.1 eV too narrow, and can close."], "values": {"static_permittivity": 8.46, "electronic_permittivity": 8.18, "ionic_permittivity": 0.28, "refractive_index": 2.86, "principal_refractive_indices": [2.767, 2.904, 2.904], "birefringence": 0.137, "reflectance_below_the_gap": 0.232, "electronic_polarisability_Å3_per_formula_unit": 32.8, "static_permittivity_tensor": [[8.68, 0, 0], [0, 8.68, 0], [0, 0, 8.02]], "electronic_permittivity_tensor": [[8.43, 0, 0], [0, 8.43, 0], [0, 0, 7.66]], "born_charges_e": [{"site": "Cu", "mean": 0.26, "tensor": [[0.2, 0.05, 0], [0.05, 0.26, 0], [0, 0, 0.3]]}, {"site": "Ta", "mean": 1.43, "tensor": [[1.35, 0, 0], [0, 1.35, 0], [0, 0, 1.6]]}, {"site": "Te", "mean": -0.44, "tensor": [[-0.92, 0.58, -0.42], [0.58, -0.25, 0.24], [-0.39, 0.23, -0.15]]}, {"site": "S", "mean": -0.87, "tensor": [[-0.28, 0, 0], [0, -0.28, 0], [0, 0, -2.05]]}], "infrared_active_frequencies_cm-1": [71, 106, 109, 134, 139, 147, 163, 168, 202, 231, 257, 398], "permittivity_that_each_adds": [0.02, 0.02, 0.03, 0.01, 0.01, 0.0, 0.01, 0.0, 0.0, 0.08, 0.02, 0.08], "other_optical_frequencies_cm-1": [64, 167], "highest_polar_longitudinal_frequency_cm-1": 403}, "structure": {"cell": {"a": 8.12, "c": 10.245}, "sites": [["Cu", "9b", 0.161, 0.839, 0], ["Ta", "3a", 0, 0, 0.1705], ["Te", "9b", 0.1776, 0.8224, 0.2544], ["S", "3a", 0, 0, 0.9452]], "relaxed_in": "r²SCAN+rVV10", "starting_structure": "a calculated one, made by putting other elements into a structure from the Materials Project or the Crystallography Open Database and relaxing it with the learned potential PET-OMat"}, "ground_state": {"method": "r²SCAN+rVV10", "program": "dft", "energy_above_hull_meV_per_atom": 18, "magnetic_order": "none"}, "notes_on_the_results": {"notes": ["Of the 0.28 that the ions add to the mean permittivity, 0.08 comes from the vibration at 398 cm⁻¹ (kinetic energy 86% S and 13% Ta), 0.08 from that at 231 cm⁻¹ (44% Te, 39% Ta and 13% Cu) and 0.03 from that at 109 cm⁻¹ (58% Te, 21% Ta and 19% Cu). The polar vibrations' mean frequency, weighted by what each adds and taken over inverse squares, is 150 cm⁻¹.", "The lowest optical vibration's kinetic energy is 65% Te and 35% Cu, and the highest one's 86% S and 13% Ta."]}, "run_times": {"this_property": ["r²SCAN+rVV10 finite-difference Γ-point phonons with their ground state (8 atoms, 108 k-points): 46 s on 16 vCPUs (AMD EPYC).", "r²SCAN DFPT permittivity and Born charges with their ground state (8 atoms, 108 k-points, further k-points of its own for the field's response): 17 s on 16 vCPUs (AMD EPYC).", "Together these used 17 vCPU-minutes."]}}